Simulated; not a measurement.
{"formula": "Ca6AuBi5", "space_group": "Cmmm", "property": "Bader charges", "method": {"name": "r²SCAN+rVV10, with Bader's analysis of the density", "program": "our DFT code", "known_error": "In our tests on over 100 crystals, our DFT code's and VASP's mean charges of an element differed by 0.01 e in the median, and by about 0.3 e at most, in perchlorates, where our DFT code's match a calculation with all the electrons."}, "notes": ["Sites are numbered by element in the order of the structure's list, and are given only where an element's atoms differ by 0.05 e or more.", "A Bader charge is not an oxidation state: in a salt it's usually smaller, and in an alloy it also counts how the atoms share the space.", "Our own script averages the atoms' charges, and gives any maximum of the density on a bond between two like atoms of a non-metal or metalloid to those atoms.", "Electrons between the atoms, as in an electride, count as an atom's unless the density has a maximum there.", "The values leave out spin–orbit coupling."], "structure": {"cell": {"a": 5.589, "b": 16.778, "c": 7.481}, "sites": [["Ca", "4k", 0, 0, 0.2436], ["Ca", "8n", 0, 0.3393, 0.2411], ["Au", "2b", 0.5, 0, 0], ["Bi", "2c", 0.5, 0, 0.5], ["Bi", "4i", 0, 0.1622, 0], ["Bi", "4j", 0, 0.1692, 0.5]], "relaxed_in": "r²SCAN+rVV10", "starting_structure": "a calculated one from the Alexandria database"}, "values": {"mean_charges_e": {"Ca": 1.38, "Au": -1.32, "Bi": -1.39}, "charges_of_unlike_sites_e": {"Bi1": -1.47, "Bi2": -1.48, "Bi3": -1.26}, "mean_basin_volumes_Å3": {"Ca": 15.3, "Au": 36.7, "Bi": 44.5}}, "ground_state": {"method": "r²SCAN+rVV10", "program": "our DFT code", "energy_above_hull_meV_per_atom": 116, "magnetic_order": "none"}, "run_times": {"this_property": ["Our DFT code, r²SCAN+rVV10 single point with Bader charges (12 atoms, 270 k-points): 19 s on 16 vCPUs (Intel Xeon)."]}}